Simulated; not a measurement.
{"formula": "Cs2Nb3O5Cl7", "space_group": "C2/c", "property": "surface energy and band edges", "of": {"face": "(1 1 0)", "termination": "Cl (out of O2Cl), with Nb at 1.34 Å, Cl at 2.30 Å, 2 O at 2.40 Å, Cl at 2.62 Å, Cl at 2.72 Å, 2 O (out of O2Cl) at 3.27 Å and Cs at 3.58 Å beneath it as cut"}, "method": {"name": "r²SCAN+rVV10 on a slab", "program": "dft"}, "notes": ["The cut isn't flat, but goes round some atoms.", "The cut breaks 11.7 Cs–Cl (3.34 to 3.90 Å) and 3.9 Nb–O (2.11 Å) bonds per nm², for the two new faces together.", "The slab is bare and stoichiometric. A learned potential (PET-OMat) chose its cut and starting positions, from which r²SCAN+rVV10 relaxed it, with its middle held.", "The remaining notes are on the crystal's structure and ground state.", "The gap in r²SCAN+rVV10 is typically 20 to 30% too narrow, by our tests."], "caution": "Some of these results are doubtful; see the notes after them.", "values": {"surface_energy_J_per_m2": null, "ionisation_energy_eV": null, "electron_affinity_eV": null}, "structure": {"cell": {"a": 17.177, "b": 8.874, "c": 11.096, "beta": 109.7}, "sites": [["Cs", "8f", 0.1996, 0.0468, 0.3545], ["Nb", "4e", 0, 0.4657, 0.25], ["Nb", "8f", 0.0028, 0.2128, 0.976], ["O", "4a", 0, 0, 0], ["O", "8f", 0.0008, 0.3981, 0.8764], ["O", "8f", 0.0007, 0.2868, 0.1247], ["Cl", "4e", 0, 0.9051, 0.25], ["Cl", "8f", 0.1467, 0.2102, 0.616], ["Cl", "8f", 0.1481, 0.4414, 0.3257], ["Cl", "8f", 0.1515, 0.2178, 0.0419]], "relaxed_in": "r²SCAN+rVV10", "starting_structure": "a calculated one from the Materials Project", "slab": {"atoms": 68, "thickness_A": 15.6, "surface_cell": {"a": 9.67, "b": 11.1, "gamma": 107.4}}}, "ground_state": {"method": "r²SCAN+rVV10", "program": "dft", "energy_above_hull_meV_per_atom": 0, "magnetic_order": "none"}, "notes_on_the_results": {"notes": ["More than 3.5 Å below the face, neighbouring atoms move 1.0 Å against each other as the slab relaxes, so it may no longer be a piece of this crystal. So its figures are unreliable, and none is given as a value."], "on_the_method": {"known_error": "None applies, since it gives no value."}}, "run_times": {"this_property": ["The learned potential PET-OMat, first guess at the structure, which DFT may not use (34 atoms): 11 s on 4 vCPUs (AMD EPYC).", "The learned potential PET-OMat, screening and relaxations of candidate slabs, 4 runs: from 3.5 min (at most 128 atoms, 1 face) to 12 min (at most 128 atoms, 12 faces) on 16 vCPUs, summing to 24 min.", "r²SCAN+rVV10 relaxation in a fixed cell, 4 runs (4 k-points, cell with vacuum): from 38 s (68 atoms, 7 steps) to 2.0 min (102 atoms, 8 steps) on 16 vCPUs (AMD EPYC), summing to 4.5 min.", "r²SCAN+rVV10 single point, 8 runs: from 12 s (34 atoms, 24 k-points) to 59 s (102 atoms, 4 k-points, cell with vacuum) on 16 vCPUs, summing to 4.4 min.", "r²SCAN+rVV10 single point with band energies, 3 runs: from 7 s (34 atoms, 15 k-points, bands at 1 k-point) to 87 s (102 atoms, 6 k-points, bands at 14 k-points, cell with vacuum) on 16 vCPUs (AMD EPYC), summing to 1.7 min.", "HSE06 single point with band energies (34 atoms, 15 k-points, bands at 2 k-points): 36 s on 32 vCPUs (AMD EPYC).", "HSE06 single point (68 atoms, 4 k-points, cell with vacuum): 3.2 min on 16 vCPUs (Intel Xeon).", "Together these used 11 vCPU-hours.", "These runs were for 3 cuts of its faces together."]}}